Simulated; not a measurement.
{"step": "Mo(CH2CHCH2)Cp(CO)2* → Mo(CH2CHCH2)(CO)2* + (Cp)*", "covered_by": "CO*, 16 in the cell, or 9.1 a nm²", "abbreviations": {"Cp": "cyclopentadienyl, C5H5"}, "face": "Mo(110)", "about": "Part of a network of reactions for the thermal atomic layer deposition of Mo on itself. The slab was cut from the crystal at rev-vdW-DF2's lattice (a = 3.149 Å), and is 6.7 Å thick, with its lowest 50% of atoms held. In rev-vdW-DF2's tests of this slab with Cl, CO and an adatom, a finer k-mesh than the energies' moved an energy of adsorption by up to 0.03 eV (1.5%), a wider cell (where the site was the same) by 0.02 eV (0.8%), and more held layers by 0.02 eV (0.9%), where the percentages are of those energies' mean size. ", "method": "Plane-wave PAW DFT in our DFT code. rev-vdW-DF2 made the structures and vibrations, from starts that learned potentials proposed, and r²SCAN+rVV10, optB88-vdW and RPBE are single points on those structures. optB88-vdW is close kin to rev-vdW-DF2, so their agreement shows little. RPBE has no dispersion, so it binds large fragments too weakly, to the slab and to each other. A star marks what is adsorbed. Energies are electronic, with no zero-point energy unless they say so. PET-MAD ran with D3 dispersion. The slab is Mo100, with its lowest 50 atoms held, in a cell of 1.75 nm² by 25 Å, with a dipole correction. Its k-mesh is 2×2 shifted for structures and 3×3 for energies, which are extrapolated from a Gaussian smearing of 0.2 eV. Each energy had a search for lower electronic states. rev-vdW-DF2's also tested for a magnet, and the other methods have spin only where it found one. In a bond or a structure the slab's atoms are marked (s) and the layer's (l), and z is from the slab's highest atom under the layer alone. Atoms count as bonded within 1.22 times the sum of their covalent radii plus 0.1 Å, and hollows of different stacking aren't told apart. Wavenumbers are with the slab held still, so by the reduced mass the stretch of a bond to one of its atoms is too low, by up to about half where that atom is much the lighter. The layer is held still too, so the stretch of a heavy atom's bond to one of its light atoms can be several times too low. The layer's copies are spectators, and whatever the equation names is added to them. Every structure has that same count, which stay whole on the slab but are arranged anew, and its energy is taken against the layer alone, as its own search arranged it, which needn't be the lowest way. What is added can squeeze the spectators into the rest of a small cell, which can cost more than on a wide face at this coverage. Only a metal atom that is added, bare or in a complex, may bond to spectators, and not if one of its ligands is their like. Any other bond to one counts as another species, and so as another step. Whether such a layer would form, or last at a process's temperature, isn't tested here. Each reactant and product is at its lowest found, in a cell of its own with the whole layer. But Mo(CH2CHCH2)Cp(CO)2* was sought by landing the free molecule, so a lower form may lie behind a barrier. A path may pass through such a form, and the values still count from the given one.", "the_layer_alone_in_rev-vdW-DF2": {"copies_by_their_bonds": {"C to 1 Mo": 5, "C to 3 Mo": 4, "C to 2 Mo": 3, "C to 2 Mo; O to 1 Mo": 2, "C to 3 Mo; O to 1 Mo": 1, "C to 4 Mo; O to 2 Mo": 1}}, "search": "The learned potential PET-MAD began 64 scans, tried tops in 96 further arrangements of the spectators, and refined the lowest.", "known_errors": ["Against 15 barriers of small molecules on Ru, Rh, Ir and NiAl, derived from measurements (three are those of functionals that match molecular beams, one of them RPBE), the mean absolute error was 0.41 eV (46% of the mean size) in rev-vdW-DF2, 0.50 (55%) in r²SCAN+rVV10, 0.35 (39%) in optB88-vdW and 0.16 (18%) in RPBE. On average rev-vdW-DF2 put the 7 from the gas 0.56 eV (77%) too low, the 5 splittings on the surface 0.29 eV (31%) too low and the 3 recombinations 0.28 eV (22%) too high. In rev-vdW-DF2, 29 differences between them of over 0.2 eV (0.87 on average) were 58% off, and 86% had the right sign. So rev-vdW-DF2 missed our pass mark (0.2 eV and 25%, with differences under 50% off and 85% right in sign). RPBE met it. Trends between faces are barely tested. No measured case had a halogen, a precursor or a large ligand, or was on Mo or a silicide.", "In all 26 whole reactions that were checked against tabulated enthalpies (of metal halides, carbonyls and RuO₄), all four methods put the way from the gaseous precursor to the film too far uphill, by a mean 1.6 to 1.9 eV a molecule (47% to 57% of the mean size). Their spread doesn't show this error, and how it's shared among the steps is unknown.", "That check is of clean faces. Among spectators only two values were checked, water's binding among O on Ru and CO's barrier to burning among O on Rh (with 0.44 of a layer, against the measured 0.5), and the mean absolute error was 0.18 eV (20% of the mean size) in rev-vdW-DF2, 0.33 (37%) in r²SCAN+rVV10, 0.18 (21%) in optB88-vdW and 0.27 (30%) in RPBE. These are too few for a pass.", "A lower arrangement may exist. A fragment that is no step's reactant has seldom had such a start.", "Of 161 random states and tops on covered faces, a search twice as long from another seed found one lower by over 0.1 eV for 29 (18%), by 1.12 eV at most, and only a higher one for 25. It found one for 1 of the 2 that had none.", "In 14 random cases with no spin in the narrower cells, VASP's r²SCAN+rVV10 gave the saddles' heights over their two ends within 0.008 eV of this program's on average (1.0% of their mean size), and 0.04 eV at worst."], "outcome": "Its barrier is unknown, which doesn't show that the step is slow. At the top that was found, a spectator had reacted or been pushed off, or an atom of the slab had left its site. That may mean that the layer leaves it no room or reacts with it, or only that the search failed.", "doubts": ["Some of these results are doubtful; see the notes after them."], "notes_on_the_results": {"doubts": ["On PET-MAD 19 of 112 starts of Mo(CH2CHCH2)Cp(CO)2* on the clean face broke up, so it may split as it lands. Its state is only the lowest that stayed whole."]}, "run_times": ["a search for a fragment's layers with the learned potential PET-MAD (166 atoms): 9,360 s on 16 vCPUs (AMD EPYC).", "anneals by molecular dynamics, and relaxations with a learned potential, and not DFT (132 atoms): 78 s on one shared H100.", "relaxations with a learned potential, and not DFT (132 atoms): 2 s on one shared H100.", "rev-vdW-DF2 relaxation of a slab in our DFT code, 4 runs (132 atoms): 332 to 587 s each on 16 vCPUs (AMD EPYC, Intel Xeon).", "rev-vdW-DF2 single point on a slab in our DFT code, with a search for lower electronic states, 2 runs (132 atoms): 164 to 453 s each on 16 vCPUs (AMD EPYC, Intel Xeon).", "a search for a fragment's poses with the learned potential PET-MAD (123 atoms): 1,533 s on 16 vCPUs (AMD EPYC).", "a search for a step's saddles with the learned potential PET-MAD, 2 runs (123 to 155 atoms): 3,701 to 5,562 s each on 16 vCPUs (AMD EPYC).", "a search for a fragment's poses among spectators with the learned potential PET-MAD (155 atoms): 2,182 s on 16 vCPUs (Intel Xeon).", "rev-vdW-DF2 search for a saddle and its ends in our DFT code, with the learned potential PET-MAD choosing the steps (155 atoms): 9,383 s on 16 vCPUs (AMD EPYC).", "a run of our DFT code that needed more memory, 2 runs (132 to 155 atoms): 185 to 203 s each on 16 vCPUs (AMD EPYC).", "rev-vdW-DF2 single point on a slab in our DFT code, with a search for lower electronic states, 2 runs (132 to 155 atoms): 370 to 1,333 s each on 32 vCPUs (AMD EPYC, Intel Xeon).", "r²SCAN+rVV10 single point on a slab in our DFT code, with a search for lower electronic states, 2 runs (132 to 155 atoms): 353 to 1,514 s each on 16 vCPUs (AMD EPYC, Intel Xeon).", "optB88-vdW single point on a slab in our DFT code, with a search for lower electronic states, 2 runs (132 to 155 atoms): 166 to 203 s each on 16 vCPUs (AMD EPYC, Intel Xeon).", "RPBE single point on a slab in our DFT code, with a search for lower electronic states, 2 runs (132 to 155 atoms): 214 to 350 s each on 16 vCPUs (Intel Xeon).", "rev-vdW-DF2 relaxation of a held top in our DFT code, with the learned potential PET-MAD choosing the steps (155 atoms): 1,130 s on 16 vCPUs (AMD EPYC).", "rev-vdW-DF2 force constants of an adsorbate by finite differences in our DFT code, 4 runs (155 atoms): 3,068 to 6,369 s each on 16 vCPUs (Intel Xeon)."]}